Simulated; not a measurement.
{"formula": "C14H13N3O3S", "space_group": "P2_1", "property": "orbital make-up of the electronic states", "method": {"name": "r²SCAN+rVV10, with Löwdin's projections of the states", "program": "our DFT code", "known_error": "In our tests on 61 crystals, our DFT code and VASP agreed within 0.05 eV on a centre and 1 point on a share nine times in ten, but another choice of orbitals often changes a share by 10 to 60% of itself, and typically moves a centre by 0.1 eV, or by 0.3 for an early metal's d and 0.7 for a metal's p."}, "notes": ["Our DFT code projects the states on free atoms' orbitals, made orthogonal by Löwdin's method, and our own script averages over energy, so counts and shares are approximate.", "A shell's centre is the mean energy of the middle 80% of its filled states, over all its element's atoms, and its marks are the means around their 10% and 90% points. Its count includes its share of the bonds, so a formally empty shell has one too.", "Energies are from the valence-band top, and states are counted down to −12 eV. A shell may have gaps between its marks, so its centre is a mean and needn't be a level. Weight in a distant band can pull a mark far out, and the centre too.", "The shares of the highest filled and the lowest empty state are means over any states that are degenerate with them. Those within 0.3 eV can differ, since a flatter band nearby can outweigh that state.", "The rest of the states lies in shells that aren't named, such as most elements' outer s, or in no orbital, as between the atoms.", "The remaining notes are on the crystal's structure and ground state.", "In a crystal of molecules, the gap in r²SCAN+rVV10 was typically 35 to 45% narrower than by G₀W₀ in our tests."], "caution": "Some of these results are doubtful; see the notes after them.", "values": {"filled_shells": {"C 2p": {"electrons_per_atom": 2.8, "centre_eV": -4.54, "lower_mark_eV": -9.4, "upper_mark_eV": -0.8}, "H 1s": {"electrons_per_atom": 0.6, "centre_eV": -5.98, "lower_mark_eV": -9.9, "upper_mark_eV": -2.9}, "O 2p": {"electrons_per_atom": 4.8, "centre_eV": -2.87, "lower_mark_eV": -6.5, "upper_mark_eV": -0.5}, "N 2p": {"electrons_per_atom": 4.1, "centre_eV": -4.53, "lower_mark_eV": -9.7, "upper_mark_eV": -0.5}, "S 3p": {"electrons_per_atom": 1.7, "centre_eV": -6.97, "lower_mark_eV": -10.6, "upper_mark_eV": -3.5}}, "shares_within_0.3_eV_of_the_valence_band_top_percent": {"N 2p": 42, "O 2p": 36, "C 2p": 20, "the rest": 1}, "shares_within_0.3_eV_of_the_conduction_band_bottom_percent": {"C 2p": 74, "N 2p": 10, "O 2p": 8, "S 3p": 2, "H 1s": 1, "the rest": 5}, "shares_of_the_highest_filled_state_percent": {"N 2p": 42, "C 2p": 30, "O 2p": 26, "the rest": 1}, "shares_of_the_lowest_empty_state_percent": {"C 2p": 74, "N 2p": 12, "O 2p": 7, "S 3p": 1, "the rest": 6}}, "structure": {"cell": {"a": 10.815, "b": 5.665, "c": 11.898, "beta": 116.91}, "sites": [["C", "2a", 0.064, -0.0335, 0.1266], ["C", "2a", 0.0645, 0.1435, 0.2079], ["C", "2a", 0.1119, 0.1651, 0.6431], ["C", "2a", 0.1282, 0.1222, 0.5353], ["C", "2a", 0.1676, 0.3146, 0.2505], ["C", "2a", 0.1676, 0.9605, 0.0879], ["C", "2a", 0.1742, 0.0201, 0.7488], ["C", "2a", 0.207, 0.9317, 0.5294], ["C", "2a", 0.2501, 0.8317, 0.7402], ["C", "2a", 0.2701, 0.1328, 0.1285], ["C", "2a", 0.2705, 0.3112, 0.2102], ["C", "2a", 0.2667, 0.7843, 0.6333], ["C", "2a", 0.3538, 0.5686, 0.6523], ["C", "2a", 0.3759, 0.5, 0.2488], ["H", "2a", 0.0182, 0.3358, 0.9075], ["H", "2a", 0.0181, 0.6494, 0.7645], ["H", "2a", 0.0528, 0.3168, 0.6462], ["H", "2a", 0.0802, 0.2416, 0.4559], ["H", "2a", 0.1688, 0.821, 0.0259], ["H", "2a", 0.1662, 0.454, 0.3125], ["H", "2a", 0.1661, 0.0589, 0.8343], ["H", "2a", 0.2215, 0.9001, 0.4462], ["H", "2a", 0.3504, 0.1259, 0.098], ["H", "2a", 0.3911, 0.4822, 0.0858], ["H", "2a", 0.3856, 0.5605, 0.4229], ["H", "2a", 0.4867, 0.7467, 0.3803], ["H", "2a", 0.4978, 0.6937, 0.1918], ["O", "2a", 0.256, 0.4841, 0.8907], ["O", "2a", 0.3832, 0.4886, 0.5697], ["O", "2a", 0.4634, 0.7273, 0.9587], ["N", "2a", 0.396, 0.4689, 0.7662], ["N", "2a", 0.4146, 0.6137, 0.3563], ["N", "2a", 0.4291, 0.5554, 0.1726], ["S", "2a", 0.3468, 0.6187, 0.8548]], "relaxed_in": "r²SCAN+rVV10", "starting_structure": "a measured one from the Crystallography Open Database"}, "ground_state": {"method": "r²SCAN+rVV10", "program": "our DFT code", "energy_above_hull_meV_per_atom": 204, "magnetic_order": "none"}, "notes_on_the_results": {"notes": ["What a shell has below the lowest energy that is counted, as in the 2s bands of N, O and F, is left out, so its count can be short. That limit may run through a band here, so the marks and centres of S 3p may depend on it.", "The remaining notes are on the crystal's structure and ground state.", "Its volume ends 6% smaller than in the measured structure from which it began. The calculation leaves out thermal and zero-point expansion."]}, "run_times": {"this_property": ["Our DFT code, r²SCAN+rVV10 single point with density of states (68 atoms, 45 k-points, 360-point k-mesh for the density of states): 8.9 min on 16 vCPUs (Intel Xeon)."]}}